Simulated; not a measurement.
{"formula": "Fe5Co3", "space_group": "P4/mmm", "property": "Bader charges", "method": {"name": "r²SCAN, with Bader's analysis of the density", "program": "our DFT code", "known_error": "In our tests on over 100 crystals, our DFT code's and VASP's mean charges of an element differed by 0.01 e in the median, and by about 0.3 e at most, in perchlorates, where our DFT code's match a calculation with all the electrons."}, "notes": ["Sites are numbered by element in the order of the structure's list, and are given only where an element's atoms differ by 0.05 e or more.", "A Bader charge is not an oxidation state: in a salt it's usually smaller, and in an alloy it also counts how the atoms share the space.", "Our own script averages the atoms' charges, and gives any maximum of the density on a bond between two like atoms of a non-metal or metalloid to those atoms.", "Electrons between the atoms, as in an electride, count as an atom's unless the density has a maximum there.", "The remaining notes are on the crystal's structure and ground state.", "r²SCAN puts the magnetic metals Cr, Fe and Co too low in energy beside many of their compounds, so one that has been made can seem unstable, most of all where that element is among its competing phases.", "r²SCAN can give a metal moments that are too large, or that the real one lacks, and can choose the wrong order."], "structure": {"cell": {"a": 2.83, "c": 11.454}, "sites": [["Fe", "1a", 0, 0, 0], ["Fe", "2g", 0, 0, 0.2472], ["Fe", "2h", 0.5, 0.5, 0.3772], ["Co", "1b", 0, 0, 0.5], ["Co", "2h", 0.5, 0.5, 0.1237]], "relaxed_in": "r²SCAN", "starting_structure": "a calculated one from the Alexandria database"}, "values": {"mean_charges_e": {"Fe": 0.15, "Co": -0.26}, "charges_of_unlike_sites_e": {"Fe1": 0.26, "Fe2": 0.13, "Fe3": 0.13}, "mean_basin_volumes_Å3": {"Fe": 11.2, "Co": 11.9}}, "ground_state": {"method": "r²SCAN", "program": "our DFT code", "energy_above_hull_meV_per_atom": 2, "magnetic_order": "ferromagnetic"}, "run_times": {"this_property": ["Our DFT code, r²SCAN single point with Bader charges (8 atoms, 864 k-points, spin-polarised): 67 s on 4 vCPUs (Intel Xeon)."]}}